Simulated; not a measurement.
{"formula": "YAlWO6", "space_group": "P-31c", "property": "phonon spectrum", "method": {"name": "harmonic phonons by finite displacements in r²SCAN", "program": "The DFT code for the forces and phonopy 4.13 for the interpolation, with our own scripts for the force constants and sums", "known_error": "In our tests of r²SCAN on insulators without moments, the highest optical frequency at Γ, without any longitudinal shift, was typically 1.3% from the measured one (91 crystals) and the entropy at 298 K 1.2% (62), with nine in ten within about 6 and 4%, but one soft polar mode was 30% too low."}, "notes": ["The force constants are from frozen waves at 4 distinct wavevectors, on a superlattice that is at least 10 Å across.", "The LO–TO splitting is from Born charges and ε∞ found by perturbation theory with r²SCAN.", "The sums over the modes are given whether or not the crystal survives to each temperature, and leave out anharmonicity and thermal expansion.", "An instability between the calculated wavevectors could be missed, as could a weak one to a uniform strain.", "The Debye temperature is that of a Debye spectrum with the same mean frequency, and can lie far from the usual one, which rests on the sound waves.", "The dispersion's lines are in the reciprocal axes of the conventional cell, and run from Γ up to the wave that doubles the primitive cell. A point with * is interpolated, which is least sure for the lowest branches, and can make a real mode imaginary. At ζ = 0 the longitudinal modes have their shift for that direction.", "The values leave out spin–orbit coupling.", "The remaining notes are on the crystal's structure and ground state.", "In a wide-gap oxide of Ti, V, Nb, Ta, Mo or W, the gap in r²SCAN is typically 0 to 15% below the measured edge of absorption, by our tests."], "values": {"has_imaginary_modes": false, "highest_frequency_cm-1": 838, "optical_frequencies_at_gamma_cm-1": [97, 97, 117, 124, 124, 132, 164, 164, 182, 207, 219, 219, 240, 255, 255, 285, 285, 297, 297, 318, 345, 355, 382, 385, 385, 410, 410, 455, 455, 459, 459, 498, 498, 511, 515, 515, 536, 604, 604, 620, 620, 620, 626, 631, 638, 638, 662, 662, 794, 825, 826], "frequencies_at_zone_boundary_cm-1": {"M": [32, 77, 85, 106, 124, 124, 137, 146, 160, 171, 177, 194, 216, 218, 233, 250, 251, 267, 290, 301, 313, 324, 326, 336, 353, 363, 387, 389, 391, 409, 457, 459, 475, 476, 500, 503, 518, 518, 566, 571, 572, 588, 604, 625, 629, 646, 651, 664, 665, 689, 733, 750, 833, 833], "A": [59, 59, 59, 59, 88, 88, 149, 149, 149, 149, 179, 179, 237, 237, 237, 237, 243, 243, 292, 292, 292, 292, 342, 342, 374, 374, 398, 398, 398, 398, 457, 457, 457, 457, 507, 507, 507, 507, 538, 538, 610, 610, 610, 610, 629, 629, 653, 653, 653, 653, 794, 794, 826, 826], "L": [81, 81, 86, 86, 125, 125, 131, 131, 165, 165, 197, 197, 208, 208, 236, 236, 266, 266, 298, 298, 318, 318, 328, 328, 360, 360, 383, 383, 404, 404, 458, 458, 475, 475, 504, 504, 515, 515, 568, 568, 576, 576, 623, 623, 633, 633, 653, 653, 684, 684, 740, 740, 833, 833]}, "dispersion_cm-1": {"(ζ, 0, 0)": {"ζ = 0": [0, 0, 0, 97, 97, 117, 124, 132, 135, 164, 182, 187, 207, 219, 224, 240, 255, 255, 285, 297, 297, 318, 330, 345, 355, 382, 385, 397, 410, 410, 455, 459, 459, 471, 498, 511, 515, 515, 536, 597, 604, 620, 620, 620, 626, 626, 631, 638, 662, 662, 792, 793, 825, 826], "ζ = 1/4*": [46, 67, 82, 97, 115, 130, 136, 137, 144, 163, 169, 184, 201, 210, 232, 234, 248, 265, 292, 307, 325, 328, 336, 342, 347, 359, 389, 393, 399, 408, 457, 460, 470, 478, 492, 501, 520, 532, 539, 581, 586, 595, 608, 626, 635, 641, 645, 649, 659, 672, 768, 770, 825, 837], "ζ = 1/2": [32, 77, 85, 106, 124, 124, 137, 146, 160, 171, 177, 194, 216, 218, 233, 250, 251, 267, 290, 301, 313, 324, 326, 336, 353, 363, 387, 389, 391, 409, 457, 459, 475, 476, 500, 503, 518, 518, 566, 571, 572, 588, 604, 625, 629, 646, 651, 664, 665, 689, 733, 750, 833, 833]}, "(ζ, ζ, 0)": {"ζ = 0": [0, 0, 0, 97, 97, 117, 124, 132, 135, 164, 182, 187, 207, 219, 224, 240, 255, 255, 285, 297, 297, 318, 330, 345, 355, 382, 385, 397, 410, 410, 455, 459, 459, 471, 498, 511, 515, 515, 536, 597, 604, 620, 620, 620, 626, 626, 631, 638, 662, 662, 792, 793, 825, 826], "ζ = 1/3*": [79, 79, 111, 113, 113, 129, 135, 135, 170, 170, 170, 178, 225, 225, 226, 241, 276, 276, 282, 282, 322, 322, 327, 327, 369, 385, 392, 395, 400, 400, 450, 450, 468, 473, 500, 500, 510, 513, 562, 562, 583, 583, 609, 621, 631, 631, 651, 651, 701, 701, 724, 733, 833, 833], "ζ = 1/2": [32, 77, 85, 106, 124, 124, 137, 146, 160, 171, 177, 194, 216, 218, 233, 250, 251, 267, 290, 301, 313, 324, 326, 336, 353, 363, 387, 389, 391, 409, 457, 459, 475, 476, 500, 503, 518, 518, 566, 571, 572, 588, 604, 625, 629, 646, 651, 664, 665, 689, 733, 750, 833, 833]}, "(0, 0, ζ)": {"ζ = 0": [0, 0, 0, 97, 97, 117, 124, 124, 164, 164, 170, 207, 219, 219, 234, 240, 255, 255, 285, 285, 297, 297, 345, 350, 355, 382, 385, 385, 410, 410, 455, 455, 459, 459, 498, 498, 515, 515, 536, 541, 604, 604, 620, 620, 626, 631, 638, 638, 662, 662, 793, 795, 825, 826], "ζ = 1/4*": [30, 30, 49, 83, 83, 111, 135, 135, 160, 160, 172, 195, 224, 224, 237, 244, 250, 250, 288, 288, 296, 296, 341, 347, 364, 380, 389, 389, 407, 407, 456, 456, 458, 458, 501, 501, 513, 513, 537, 540, 605, 605, 616, 616, 627, 630, 643, 643, 660, 660, 794, 795, 825, 826], "ζ = 1/2": [59, 59, 59, 59, 88, 88, 149, 149, 149, 149, 179, 179, 237, 237, 237, 237, 243, 243, 292, 292, 292, 292, 342, 342, 374, 374, 398, 398, 398, 398, 457, 457, 457, 457, 507, 507, 507, 507, 538, 538, 610, 610, 610, 610, 629, 629, 653, 653, 653, 653, 794, 794, 826, 826]}}, "density_of_states": {"bin_width_cm-1": 50, "percent_of_modes": [0, 6, 9, 7, 8, 5, 9, 8, 3, 9, 6, 7, 9, 6, 2, 2, 4]}, "mean_frequency_cm-1": 401, "mean_frequency_by_element_cm-1": {"Y": 163, "Al": 408, "W": 189, "O": 475}, "debye_temperature_of_the_mean_frequency_K": 770, "widest_gap_cm-1": 36, "branch_groups": [{"branches": 30, "range_cm-1": [0, 413], "kinetic_energy_percent": {"O": 52, "Y": 20, "W": 18, "Al": 11}}, {"branches": 4, "range_cm-1": [449, 479], "kinetic_energy_percent": {"O": 74, "Al": 21}}, {"branches": 16, "range_cm-1": [492, 701], "kinetic_energy_percent": {"O": 86, "Al": 11}}, {"branches": 2, "range_cm-1": [709, 795], "kinetic_energy_percent": {"O": 88}}, {"branches": 2, "range_cm-1": [825, 838], "kinetic_energy_percent": {"O": 97}}], "zero_point_energy_meV_per_atom": 74.6, "vibrational_free_energy_meV_per_atom": {"50 K": 74, "100 K": 73, "200 K": 65, "298 K": 51, "600 K": -27, "1000 K": -185}, "vibrational_entropy_J_per_K_mol_atoms": {"50 K": 1.1, "100 K": 4.0, "200 K": 10.9, "298 K": 17.2, "600 K": 31.7, "1000 K": 43.7}, "isochoric_heat_capacity_J_per_K_mol_atoms": {"50 K": 2.4, "100 K": 6.5, "200 K": 13.7, "298 K": 18.0, "600 K": 22.7, "1000 K": 24.1}, "isochoric_specific_heat_at_298_K_J_per_g_K": 0.409, "mean_on_site_force_constant_N_per_m": {"Y": 177, "Al": 304, "W": 652, "O": 246}, "rms_displacement_along_one_axis_at_298_K_Å": {"Y": 0.076, "Al": 0.068, "W": 0.061, "O": 0.076}, "rms_displacement_along_one_axis_at_0_K_Å": {"Y": 0.038, "Al": 0.044, "W": 0.028, "O": 0.053}, "rms_displacement_by_axis_at_298_K_Å": {"Y": {"c": 0.064, "perpendicular to c": 0.081}, "Al": {"c": 0.077, "perpendicular to c": 0.062}, "W": {"c": 0.07, "perpendicular to c": 0.055}, "O": {"c": 0.079, "perpendicular to c": 0.075}}}, "structure": {"cell": {"a": 5.009, "c": 9.733}, "sites": [["Y", "2b", 0, 0, 0], ["Al", "2c", "1/3", "2/3", 0.25], ["W", "2d", "2/3", "1/3", 0.25], ["O", "12i", 0.0024, 0.3674, 0.1421]], "relaxed_in": "r²SCAN", "starting_structure": "a calculated one from the Alexandria database"}, "ground_state": {"method": "r²SCAN", "program": "dft", "energy_above_hull_meV_per_atom": 28, "magnetic_order": "none"}, "notes_on_the_results": {"notes": ["The optical frequencies at Γ are without the shift of the longitudinal modes, which takes none above the highest.", "The zone's boundary is listed only where a wave doubles the cell. The softest mode there has 46% of its kinetic energy on Y and 46% on W. Y moves furthest."]}, "run_times": {"this_property": ["r²SCAN single point (18 atoms, 96 k-points): 13 s on 4 vCPUs (AMD EPYC).", "r²SCAN single point, 47 runs: from 8 s (18 atoms, 96 k-points) to 27 s (36 atoms, 48 k-points) on 16 vCPUs (AMD EPYC), summing to 13 min.", "r²SCAN DFPT permittivity and Born charges with their ground state (18 atoms, 48 k-points, further k-points of its own for the field's response): 22 s on 16 vCPUs (AMD EPYC).", "phonopy, phonon spectrum and thermal properties from given force constants (18 atoms): 5 s on 4 vCPUs (AMD EPYC).", "phonopy, phonon density of states from given force constants (18 atoms): 3 s on 4 vCPUs (AMD EPYC).", "phonopy, phonon dispersion from given force constants (18 atoms): 2 s on 4 vCPUs (AMD EPYC).", "Together these used 3.7 vCPU-hours."]}}